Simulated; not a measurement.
{"formula": "BiIn2SbO8", "space_group": "Cmmm", "property": "lattice thermal conductivity", "of": {"temperature_K": 600}, "method": {"name": "the phonons' Boltzmann equation with three-phonon, four-phonon and isotope scattering, and wave-like tunnelling between branches, on forces from r²SCAN", "program": "The DFT code, phono3py 4.13 and FourPhonon 1.3, with our own scripts for the force constants", "known_error": "In our test of r²SCAN near 300 K on 44 crystals that are bonded in three dimensions, it lay typically 13% above single crystals' measured values and 50% above polycrystals', and one in ten was off by a factor of 2."}, "notes": ["Bi and Sb are ordered here on sites with like surroundings, over which a real sample may mix them at random. The conductivity is the ordered model's. Scattering by disorder is left out, so the disordered alloy's may be several times lower, above all where it mixes unlike masses.", "The conductivity is a mean over directions, for the perfect lattice as it is at 0 K, whether or not that survives to this temperature.", "The force constants were fitted to the forces in 118 randomly displaced supercells, with Born charges found by perturbation theory with r²SCAN.", "The strongest bonds set the cubic forces' share, which says little of a loosely held atom.", "The carriers' medians are weighted by the heat that each mode carries, and that of the free path needn't be the product of the other two. These medians follow whichever modes still carry the heat, so more scattering can raise them.", "Branches are counted from the lowest at each wavevector.", "The phonons' mesh has 686 wavevectors, and a listed mode's share of the heat is that of all its equivalent wavevectors together. The modes nearest Γ also stand for the longer waves that the mesh misses, so their shares, and those of the lowest frequencies, depend on the mesh.", "Tunnelling between branches is in the conductivity, and is left out of the shares of the heat and of the medians.", "An element's sites are numbered in the order in which the structure lists them.", "Wavevectors q are in the reciprocal axes of the conventional cell.", "The vibrations are calculated without spin–orbit coupling, which can shift them with such heavy atoms.", "The remaining notes are on the crystal's structure and ground state.", "The gap of an oxide of Zn, Cd, In or tetravalent Sn in r²SCAN is often half the real one."], "structure": {"cell": {"a": 6.72, "b": 6.997, "c": 6.54}, "sites": [["Bi", "2a", 0, 0, 0], ["In", "4l", 0, 0.5, 0.2563], ["Sb", "2d", 0, 0, 0.5], ["O", "4g", 0.3039, 0, 0], ["O", "4h", 0.2911, 0, 0.5], ["O", "8n", 0, 0.1865, 0.2625]], "relaxed_in": "r²SCAN", "starting_structure": "a calculated one from the Alexandria database"}, "values": {"conductivity_W_per_m_K": 8.4, "conductivity_by_axis_W_per_m_K": {"a": 9.6, "b": 5.4, "c": 10}, "isotopically_pure_conductivity_W_per_m_K": 8.4, "conductivity_in_100_nm_grains_W_per_m_K": 6.0, "conductivity_by_axis_within_one_100_nm_grain_W_per_m_K": {"a": 6.8, "b": 4.0, "c": 7.2}, "frequency_below_which_heat_is_carried_in_100_nm_grains_cm-1": {"50%": 96, "90%": 246}, "percent_of_heat_by_the_lowest_three_branches_in_100_nm_grains": 55, "lattice_thermal_diffusivity_mm2_per_s": 2.8, "isochoric_heat_capacity_MJ_per_m3_K": 3.0, "heat_carriers": {"median_free_path_nm": 25, "median_speed_km_per_s": 3.1, "median_lifetime_ps": 8.0, "percent_of_heat_capacity_that_carries_half_the_heat": 1.5}, "frequency_below_which_heat_is_carried_cm-1": {"50%": 73, "90%": 207}, "percent_of_heat_by_frequency_cm-1": {"0 to 50": 24, "50 to 100": 41, "100 to 150": 18, "150 to 200": 6, "200 to 250": 4, "250 to 300": 2, "over 300": 5}, "percent_of_heat_by_branch": {"1": 23, "2": 24, "3": 19, "4": 5, "5": 6, "6": 4, "7 to 36": 19}, "modes_that_carry_the_most_heat": [{"branch": 3, "at": "q = (0, 0, 1/7)", "equivalent_wavevectors": 2, "frequency_cm-1": 51, "speed_km_per_s": 6.9, "lifetime_ps": 33, "percent_of_heat": 2.9}, {"branch": 3, "at": "q = (1/7, 1/7, 1/7)", "equivalent_wavevectors": 8, "frequency_cm-1": 73, "speed_km_per_s": 6.0, "lifetime_ps": 13, "percent_of_heat": 2.6}, {"branch": 2, "at": "q = (1/7, 0, 0)", "equivalent_wavevectors": 2, "frequency_cm-1": 25, "speed_km_per_s": 3.4, "lifetime_ps": 110, "percent_of_heat": 2.3}, {"branch": 3, "at": "q = (1/7, 1/7, 0)", "equivalent_wavevectors": 4, "frequency_cm-1": 54, "speed_km_per_s": 6.6, "lifetime_ps": 17, "percent_of_heat": 2.3}, {"branch": 2, "at": "q = (0, 0, 1/7)", "equivalent_wavevectors": 2, "frequency_cm-1": 25, "speed_km_per_s": 3.5, "lifetime_ps": 87, "percent_of_heat": 2.0}, {"branch": 3, "at": "q = (1/7, 0, 1/7)", "equivalent_wavevectors": 4, "frequency_cm-1": 69, "speed_km_per_s": 6.5, "lifetime_ps": 14, "percent_of_heat": 1.8}, {"branch": 3, "at": "q = (0, 1/7, 1/7)", "equivalent_wavevectors": 4, "frequency_cm-1": 61, "speed_km_per_s": 6.0, "lifetime_ps": 16, "percent_of_heat": 1.8}, {"branch": 2, "at": "q = (1/7, 0, 1/7)", "equivalent_wavevectors": 4, "frequency_cm-1": 40, "speed_km_per_s": 3.9, "lifetime_ps": 38, "percent_of_heat": 1.8}], "heat_capacity_weighted_anharmonic_linewidth_percent_of_frequency": 2.6, "cubic_forces_at_classical_thermal_displacements_percent_of_harmonic": 20, "four_phonon_percent_of_heat_carrying_phonons_scattering": 13, "tunnelling_percent_of_conductivity": 5}, "ground_state": {"method": "r²SCAN", "program": "dft", "energy_above_hull_meV_per_atom": 31, "magnetic_order": "none"}, "notes_on_the_results": {"notes": ["The conductivity would be 18% higher without four-phonon scattering, and 1% higher in the relaxation-time approximation.", "Our own correction for the longest sound waves, which phono3py's mesh samples poorly, gives 11% of the conductivity.", "The grains' walls are taken to scatter every phonon. The conductivity in grains includes 0.47 W/(m K) of tunnelling, which was calculated again with the walls' scattering added to the modes' widths. The values by axis within one grain include tunnelling.", "Tunnelling isn't calculated again for the mean values without four-phonon scattering and with one isotope of each element, but is held at 0.46 W/(m K).", "By the fitted force constants, the lowest optical mode at Γ is 84 cm⁻¹, with 100% of its kinetic energy on O (43% on O3 and 31% on O1); and the lowest mode of the waves that double the cell, at q = (1, 0, 1/2), is 60 cm⁻¹, moving the atoms mostly along b, with 72% of its kinetic energy on Bi and 22% on In. A mode can be low because its atoms are heavy, so these shares needn't show which atom is held most loosely.", "A separate calculation of its harmonic spectrum, by frozen waves, found no imaginary mode at its own wavevectors."]}, "run_times": {"this_property": ["Drawing of randomly displaced supercells: 1 s on 4 vCPUs (Intel Xeon).", "r²SCAN single point, 122 runs: from 13 s (60 atoms, 20 k-points) to 72 s (60 atoms, 80 k-points) on 16 vCPUs (AMD EPYC), summing to 46 min.", "r²SCAN DFPT permittivity and Born charges with their ground state (12 atoms, 256 k-points, further k-points of its own for the field's response): 80 s on 16 vCPUs (AMD EPYC).", "phono3py and FourPhonon, phonon Boltzmann transport with three-phonon scattering and randomly sampled four-phonon processes, after a fit of force constants to given forces (12 atoms, 686 three-phonon q-points): 3.5 min on 16 vCPUs (AMD EPYC).", "Together these used 13 vCPU-hours."]}}